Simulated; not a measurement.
{"material": "amorphous SiO₂/largely crystalline HfO₂ with an oxide layer of 75% Na and 25% Ga", "family": "dipole layers between amorphous silica and largely crystalline hafnia", "design": {"dopant": "Ga", "codopant": "Na", "share": 75}, "added_cations_1e14_per_cm2": {"Ga": 1.81, "Na": 5.44}, "method": "Learned potentials made this structure. NEP89 quenched the two films, and PET-MAD relaxed them, and then, with every mass set to 25 u, melted the middle of the stack at 5000 K, held it at 3200 K for 4.5 ps, cooled it to 1400 K in 9 ps and then to 100 K, and relaxed it. r²SCAN at 500 eV (PAW, Γ point, dipole correction) then relaxed it for up to 12 steps, towards 0.12 eV/Å. Atoms tagged 0 stayed where the potentials put them, and those tagged 2 moved as one body. The undoped stacks' and crystalline oxides' values were calculated beforehand in the DFT code, with the same PAW files. A threshold shift is the vacuum step of a blank, which is the same stack with a layer of HfO₂, less this stack's.", "check_against_measurements": "This method missed its check: for six elements, differences between mean shifts were 0.32 V off, where 0.25 was allowed and predicting no change gives 0.44. That supports a large change's direction, and not its size. The other quantities are unchecked. No measured shift was compared for Ga. No measured shift was compared for Na.", "limits": "There is no silicon channel, gate metal or fixed charge, and the layer was put at the interface by hand. The potentials have no explicit long-range electrostatics. PET-MAD's energies favour large dipoles more than r²SCAN's do, so it probably exaggerates differences between layers. The slab's free faces can set its gap. The melt's height is fixed by an assumed volume for each oxide, which the added thickness mostly repeats.", "note": "This is one small glass. Its step scatters from glass to glass by 0.6 to 1.2 V, depending on the layer, so only the mean of many is a prediction. A state's shares are as the DFT code divides it among the atoms, and another division would give other shares.", "zero_of_the_shifts": "The blank only adds HfO₂ to HfO₂, which should shift nothing, yet its vacuum step lies 0.26 ± 0.05 V from that of the stack with no layer, for an unknown cause. So the zero of these shifts is unsure by about that much, and those from the blank were mostly more negative than the measured ones.", "threshold_shift_of_all_cells_V": {"mean": -1.174, "standard_error": 0.081, "cells": 125, "mean_from_the_stack_with_no_layer": -0.91}, "r2SCAN": {"vacuum_step_hafnia_less_silica_eV": -0.288, "slab_gap_eV": 4.116, "highest_filled_state_shares": {"Si": 0.05, "O": 0.93, "Hf": 0.01, "Na": 0.01, "Ga": 0.0}, "lowest_empty_state_shares": {"Si": 0.11, "O": 0.61, "Hf": 0.14, "Na": 0.06, "Ga": 0.07}, "threshold_shift_V": -1.339, "largest_force_left_eV_per_angstrom": 0.098, "dopants": {"Ga": {"effective_coordination_number": 4.24, "oxygen_bond_angstrom": 1.872, "share_of_its_oxygens_on_Si": 0.11, "share_of_its_oxygens_on_Hf": 0.89}, "Na": {"effective_coordination_number": 4.01, "oxygen_bond_angstrom": 2.335, "share_of_its_oxygens_on_Si": 0.48, "share_of_its_oxygens_on_Hf": 0.57}}, "Si_O_Si_bridges": 45, "oxygens_on_one_Si": 6, "O_O_bonds": 0}, "structure_from_the_learned_potentials": {"cell_angstrom": [10.5, 10.5, 28.0], "elements": "Si Si O O Si O O Si O Si Si Si O O O O Si Si O O O O Si O O O O O Si O Si O O O O O Si O Si O Si O O O O O O O O O Si O Si Si Si Si O Si O O O O O Si Si O O O O O O Si O O O O O O Hf O O O O O Hf O O Hf O Hf O O Hf O O O Hf Hf O Hf Hf O O Hf O O O O Hf Hf O Hf Hf Hf O O O O Hf O O O O O O O Hf O Hf Hf O O Hf O O O O Hf Hf Hf O Hf O O Na O Na Na Na O Ga O Na O O O Na Ga", "tags": "10011110111001011101001010100101101010011100011111101000111000010011101011221221211222222111112112122221121222212121111222111111212221212121112211111111111111", "positions_angstrom": [[6.875, 5.889, 13.002], [10.06, 7.42, 6.129], [2.42, 7.739, 7.268], [3.677, 8.105, 9.572], [0.917, 10.066, 13.684], [0.654, 3.471, 9.281], [6.229, 5.777, 9.779], [6.4, 3.985, 6.676], [5.49, 10.234, 10.258], [2.483, 1.466, 11.802], [8.119, 2.421, 11.337], [7.18, 6.887, 5.823], [9.618, 8.591, 7.181], [4.115, 1.295, 11.926], [2.889, 2.609, 8.192], [0.673, 9.336, 9.602], [0.509, 3.498, 10.878], [7.481, 4.798, 9.382], [6.654, 5.325, 5.733], [0.232, 5.047, 11.347], [2.307, 5.9, 5.472], [6.117, 7.909, 5.092], [5.053, 5.293, 10.802], [0.992, 3.598, 6.666], [4.191, 4.243, 9.872], [8.722, 7.001, 5.263], [9.784, 7.555, 10.961], [6.251, 1.048, 8.24], [8.091, 9.01, 7.546], [5.79, 4.894, 12.205], [3.432, 8.661, 8.118], [2.061, 0.801, 10.397], [1.936, 0.746, 13.114], [0.709, 1.144, 8.113], [7.433, 3.544, 10.396], [4.889, 4.062, 7.245], [9.414, 6.004, 11.052], [2.571, 5.163, 7.946], [4.986, 8.916, 5.718], [1.798, 7.71, 11.404], [1.537, 0.093, 9.043], [0.15, 9.648, 12.225], [0.806, 8.001, 5.225], [0.138, 6.085, 6.89], [6.625, 2.439, 6.095], [6.105, 10.259, 12.805], [7.799, 1.026, 10.526], [8.304, 5.772, 12.176], [9.772, 2.575, 11.321], [8.87, 5.578, 9.592], [3.376, 7.851, 11.107], [2.778, 10.134, 8.111], [0.483, 8.609, 11.048], [1.266, 2.675, 8.001], [3.678, 4.028, 8.312], [6.469, 0.862, 6.615], [3.976, 6.382, 11.374], [4.925, 10.35, 11.761], [7.739, 2.282, 12.846], [7.447, 4.266, 7.875], [7.717, 10.283, 6.559], [4.834, 8.659, 7.324], [3.55, 8.438, 5.031], [6.83, 0.227, 9.514], [1.484, 5.181, 6.72], [7.299, 7.582, 7.309], [1.869, 3.007, 11.684], [7.76, 9.479, 9.047], [10.291, 0.476, 14.437], [5.354, 0.035, 5.69], [3.919, 9.078, 11.998], [2.321, 7.546, 5.653], [8.247, 9.187, 14.723], [8.442, 3.835, 16.792], [3.592, 4.368, 22.918], [6.038, 7.863, 22.966], [4.966, 0.29, 18.319], [6.358, 6.111, 21.154], [7.474, 0.863, 21.434], [8.439, 1.2, 16.682], [3.637, 6.108, 20.957], [1.865, 3.186, 16.844], [7.628, 7.795, 19.34], [8.891, 9.61, 20.957], [7.475, 4.362, 21.44], [8.845, 7.863, 22.914], [3.591, 0.864, 22.909], [2.226, 7.86, 21.435], [6.033, 0.858, 22.959], [1.527, 4.922, 15.939], [2.406, 9.323, 17.193], [10.262, 4.125, 18.83], [8.779, 9.43, 18.819], [10.138, 7.725, 19.056], [8.839, 0.865, 22.91], [4.678, 7.965, 18.782], [1.026, 7.964, 17.564], [10.139, 6.11, 22.543], [10.026, 9.356, 17.173], [2.226, 4.362, 21.44], [4.891, 9.609, 22.537], [6.356, 2.613, 21.151], [1.111, 9.611, 21.156], [8.849, 5.327, 15.641], [10.356, 1.47, 18.577], [6.037, 4.358, 22.969], [2.243, 7.824, 19.324], [8.885, 2.616, 20.957], [4.888, 6.109, 22.545], [2.223, 0.863, 21.438], [3.636, 2.619, 20.959], [9.231, 5.904, 18.845], [7.478, 7.86, 21.439], [1.392, 2.724, 18.671], [1.107, 6.11, 21.148], [10.402, 4.56, 14.736], [5.256, 5.58, 17.929], [7.766, 6.195, 17.3], [6.45, 0.746, 17.11], [8.843, 4.368, 22.915], [3.639, 9.608, 20.953], [1.106, 2.611, 21.148], [2.428, 0.996, 19.309], [7.765, 0.8, 19.25], [2.553, 4.391, 19.32], [6.238, 2.706, 17.59], [8.737, 2.508, 18.475], [5.792, 0.282, 15.355], [10.138, 9.61, 22.544], [3.526, 6.164, 18.83], [0.788, 7.859, 22.965], [0.782, 0.863, 22.967], [4.888, 2.611, 22.544], [5.489, 7.895, 15.854], [0.786, 4.359, 22.965], [10.352, 6.253, 16.826], [3.595, 7.862, 22.908], [3.442, 9.72, 18.798], [10.137, 2.612, 22.542], [6.243, 7.591, 17.649], [7.289, 9.344, 17.414], [6.362, 9.005, 14.442], [6.362, 9.61, 21.146], [8.885, 6.113, 20.957], [9.67, 2.561, 14.049], [7.693, 4.39, 19.295], [4.673, 2.399, 19.114], [3.26, 7.634, 15.199], [8.487, 10.388, 12.645], [7.256, 5.296, 14.454], [9.271, 10.298, 15.791], [6.381, 7.407, 13.106], [5.772, 2.015, 13.799], [2.748, 5.38, 14.625], [2.4, 6.397, 17.173], [1.48, 8.828, 14.453], [2.145, 5.412, 12.6], [6.693, 4.46, 17.689]]}, "structure_after_r2SCAN": {"cell_angstrom": [10.5, 10.5, 28.0], "elements": "Si Si O O Si O O Si O Si Si Si O O O O Si Si O O O O Si O O O O O Si O Si O O O O O Si O Si O Si O O O O O O O O O Si O Si Si Si Si O Si O O O O O Si Si O O O O O O Si O O O O O O Hf O O O O O Hf O O Hf O Hf O O Hf O O O Hf Hf O Hf Hf O O Hf O O O O Hf Hf O Hf Hf Hf O O O O Hf O O O O O O O Hf O Hf Hf O O Hf O O O O Hf Hf Hf O Hf O O Na O Na Na Na O Ga O Na O O O Na Ga", "tags": "10011110111001011101001010100101101010011100011111101000111000010011101011221221211222222111112112122221121222212121111222111111212221212121112211111111111111", "positions_angstrom": [[6.79, 5.859, 13.023], [10.06, 7.42, 6.129], [2.42, 7.739, 7.268], [3.667, 8.074, 9.56], [0.828, 10.034, 13.684], [0.662, 3.486, 9.279], [6.191, 5.745, 9.778], [6.4, 3.985, 6.676], [5.456, 10.259, 10.277], [2.412, 1.458, 11.83], [8.11, 2.382, 11.339], [7.18, 6.887, 5.823], [9.618, 8.591, 7.181], [4.04, 1.258, 11.983], [2.889, 2.609, 8.192], [0.633, 9.335, 9.59], [0.48, 3.502, 10.879], [7.451, 4.766, 9.4], [6.654, 5.325, 5.733], [0.175, 5.038, 11.382], [2.307, 5.9, 5.472], [6.117, 7.909, 5.092], [5.01, 5.274, 10.803], [0.992, 3.598, 6.666], [4.167, 4.217, 9.871], [8.722, 7.001, 5.263], [9.731, 7.546, 10.975], [6.251, 1.048, 8.24], [8.091, 9.01, 7.546], [5.732, 4.857, 12.199], [3.432, 8.661, 8.118], [2.039, 0.775, 10.412], [1.775, 0.794, 13.133], [0.709, 1.144, 8.113], [7.398, 3.5, 10.398], [4.889, 4.062, 7.245], [9.355, 5.996, 11.085], [2.571, 5.163, 7.946], [4.986, 8.916, 5.718], [1.747, 7.71, 11.368], [1.523, 0.084, 9.049], [0.06, 9.658, 12.204], [0.806, 8.001, 5.225], [0.138, 6.085, 6.89], [6.625, 2.439, 6.095], [6.035, 10.212, 12.845], [7.789, 0.988, 10.532], [8.228, 5.784, 12.201], [9.75, 2.554, 11.27], [8.83, 5.557, 9.623], [3.329, 7.83, 11.093], [2.778, 10.134, 8.111], [0.425, 8.61, 11.042], [1.266, 2.675, 8.001], [3.678, 4.028, 8.312], [6.469, 0.862, 6.615], [3.92, 6.357, 11.369], [4.873, 10.333, 11.782], [7.72, 2.235, 12.849], [7.447, 4.266, 7.875], [7.717, 10.283, 6.559], [4.834, 8.659, 7.324], [3.55, 8.438, 5.031], [6.804, 0.216, 9.524], [1.484, 5.181, 6.72], [7.299, 7.582, 7.309], [1.84, 3.008, 11.672], [7.723, 9.464, 9.041], [10.163, 0.315, 14.537], [5.354, 0.035, 5.69], [3.863, 9.065, 11.971], [2.321, 7.546, 5.653], [8.043, 9.101, 14.822], [8.12, 3.712, 16.913], [3.242, 4.248, 23.058], [5.687, 7.742, 23.106], [4.608, 0.151, 18.33], [6.007, 5.99, 21.294], [7.124, 0.742, 21.574], [8.17, 1.068, 16.758], [3.286, 5.987, 21.097], [1.541, 3.047, 16.994], [7.272, 7.684, 19.468], [8.541, 9.49, 21.097], [7.124, 4.241, 21.58], [8.495, 7.743, 23.054], [3.241, 0.743, 23.049], [1.876, 7.739, 21.575], [5.682, 0.738, 23.098], [1.26, 4.794, 16.088], [2.051, 9.173, 17.325], [9.922, 4.011, 18.991], [8.448, 9.317, 18.955], [9.789, 7.607, 19.235], [8.489, 0.744, 23.05], [4.335, 7.843, 18.848], [0.695, 7.808, 17.765], [9.789, 5.99, 22.683], [9.721, 9.216, 17.315], [1.876, 4.242, 21.58], [4.54, 9.488, 22.677], [6.006, 2.492, 21.291], [0.761, 9.491, 21.296], [8.582, 5.215, 15.798], [10.012, 1.354, 18.726], [5.686, 4.237, 23.109], [1.916, 7.696, 19.474], [8.534, 2.496, 21.097], [4.538, 5.989, 22.685], [1.872, 0.742, 21.578], [3.285, 2.498, 21.099], [8.89, 5.781, 19.014], [7.127, 7.74, 21.579], [1.06, 2.594, 18.82], [0.756, 5.99, 21.288], [10.132, 4.454, 14.9], [4.93, 5.445, 18.064], [7.438, 6.07, 17.43], [6.162, 0.615, 17.196], [8.493, 4.248, 23.055], [3.288, 9.488, 21.093], [0.755, 2.491, 21.288], [2.095, 0.868, 19.44], [7.424, 0.67, 19.37], [2.208, 4.277, 19.457], [6.001, 2.56, 17.78], [8.394, 2.396, 18.628], [5.584, 0.2, 15.397], [9.788, 9.49, 22.684], [3.212, 6.034, 18.976], [0.437, 7.738, 23.105], [0.432, 0.742, 23.107], [4.538, 2.491, 22.684], [5.28, 7.8, 15.914], [0.436, 4.238, 23.105], [10.048, 6.134, 16.989], [3.245, 7.741, 23.048], [3.103, 9.603, 18.909], [9.786, 2.491, 22.682], [5.93, 7.483, 17.756], [6.977, 9.232, 17.539], [6.166, 8.928, 14.511], [6.012, 9.489, 21.286], [8.535, 5.992, 21.097], [9.467, 2.428, 14.29], [7.353, 4.29, 19.435], [4.351, 2.232, 19.253], [3.02, 7.541, 15.392], [8.374, 10.298, 12.73], [7.111, 5.229, 14.467], [9.084, 10.195, 15.901], [6.253, 7.361, 13.129], [5.749, 1.941, 13.842], [2.493, 5.234, 14.781], [2.093, 6.278, 17.319], [1.499, 8.776, 14.311], [2.027, 5.498, 12.724], [6.373, 4.342, 17.817]]}, "run_times": ["melt and quench of 2 cells with the learned potential PET-MAD, 64 runs (158 atoms): 2,685 to 6,241 s each on 4 vCPUs (AMD EPYC, Intel Xeon).", "r²SCAN relaxation, 125 runs (158 atoms): 138 to 780 s each on 16 vCPUs (AMD EPYC, Intel Xeon).", "HSE06 single point, 4 runs (158 atoms): 514 to 1,085 s each on 16 vCPUs (AMD EPYC, Intel Xeon)."]}